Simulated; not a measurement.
{"formula": "Na2ZnO2", "space_group": "P2_1/c", "property": "lattice thermal conductivity", "of": {"temperature_K": 600}, "method": {"name": "the phonons' Boltzmann equation with three-phonon, four-phonon and isotope scattering, and wave-like tunnelling between branches, on forces from r²SCAN", "program": "The DFT code, phono3py 4.13 and FourPhonon 1.3, with our own scripts for the force constants", "known_error": "In our tests near 300 K, some in PBEsol, crystals that were too anharmonic for this method or had imaginary modes came out at 0.3 to 4 times the measured value."}, "notes": ["The crystal is taken as perfectly ordered, and any mixing of its elements on one kind of site, as in a solid solution, would usually lower the conductivity, and greatly if their masses differ widely.", "An element's sites are numbered in the order in which the structure lists them.", "Wavevectors q are in the reciprocal axes of the conventional cell.", "The remaining notes are on the crystal's structure and ground state.", "The gap of an oxide of Zn, Cd, In or tetravalent Sn in r²SCAN is often half the real one."], "caution": "Some of these results are doubtful; see the notes after them.", "structure": {"cell": {"a": 7.701, "b": 5.951, "c": 5.67, "beta": 95.09}, "sites": [["Na", "4e", 0.0271, 0.2422, 0.0082], ["Na", "4e", 0.3256, 0.6472, 0.9333], ["Zn", "4e", 0.3647, 0.108, 0.8566], ["O", "4e", 0.1489, 0.5345, 0.2529], ["O", "4e", 0.4395, 0.1208, 0.2017]], "relaxed_in": "r²SCAN", "starting_structure": "a calculated one from the Materials Project"}, "values": {"conductivity_W_per_m_K": null}, "ground_state": {"method": "r²SCAN", "program": "dft", "energy_above_hull_meV_per_atom": 0, "magnetic_order": "none"}, "notes_on_the_results": {"notes": ["The conductivity isn't settled, since in displacements as large as thermal motion's at 600 K the cubic forces are 35.0% of the harmonic ones, and we trust force constants of the lattice at rest only up to 30%. The fitted force constants give no imaginary phonon.", "Its phonons' widths are on average 9.4% of their frequencies, where we trust this perturbation theory only up to 8%. The solution itself came to 1.71 W/(m K), as a mean over directions. That and the figures below may be far off, and count as no values. In our tests, crystals that were too anharmonic mostly came out at 0.4 to 0.9 times their measured conductivities, but CuI at 4 times. The force constants were fitted to the forces in 70 randomly displaced supercells, with Born charges found by perturbation theory with r²SCAN.", "By direction, the solution came to 1.62 W/(m K) along a, 1.89 along b and 1.62 along c, and its principal values are 1.58, 1.65 and 1.89. The lowest lies 42° from the normal to b and c.", "The heat capacity is 3.07 MJ/(m³ K). In displacements as large as classical thermal motion's, the cubic forces are 35% of the harmonic ones. The strongest bonds set that figure, which says little of a loosely held atom. Over all the modes, most of which carry little heat, the phonons' widths are on average 9.4% of their frequencies. Four-phonon collisions make 20% of the scattering of those that carry the heat.", "Half of the heat is carried by phonons below 59 cm⁻¹, and nine tenths below 209, in a spectrum that reaches 607. Half is carried by free paths of over 7.2 nm, in modes that hold 0.66% of the heat capacity. Half is carried by phonons that are faster than 2.7 km/s, and half by those that live longer than 2.3 ps. These medians follow whichever modes still carry the heat, so more scattering can raise them.", "By frequency, in steps of 50 cm⁻¹ from zero, the shares of the heat are 40, 35, 7, 7, 6 and 2%, with 4% above 300. By branch, counted from the lowest at each wavevector, the first 6 carry 21, 27, 21, 3, 2 and 1%, and the other 54 together 24%.", "These are the 8 modes with the largest shares of the heat on this mesh of 315 wavevectors, each with its number of equivalent wavevectors, its frequency, speed and lifetime, and their joint share: branch 3 at q = (0, 1/7, 0), ×2, 47 cm⁻¹, 5.8 km/s, 6.0 ps, 3.9%; branch 2 at q = (1/5, 1/7, 0), ×4, 36 cm⁻¹, 3.0 km/s, 9.9 ps, 3.0%; branch 3 at q = (1/5, 0, 0), ×2, 43 cm⁻¹, 4.8 km/s, 5.6 ps, 2.8%; branch 3 at q = (0, 1/7, 1/9), ×4, 59 cm⁻¹, 5.5 km/s, 3.0 ps, 2.8%; branch 2 at q = (0, 0, 1/9), ×2, 20 cm⁻¹, 3.0 km/s, 19 ps, 2.6%; branch 3 at q = (0, 0, 1/9), ×2, 35 cm⁻¹, 5.1 km/s, 6.3 ps, 2.4%; branch 2 at q = (1/5, 1/7, −1/9), ×4, 40 cm⁻¹, 2.9 km/s, 8.0 ps, 2.0%; branch 2 at q = (0, 1/7, 1/9), ×4, 32 cm⁻¹, 3.0 km/s, 6.8 ps, 1.9%. The modes nearest Γ also stand for the longer waves that the mesh misses, so their shares, and those of the lowest frequencies, depend on the mesh. The four-phonon rates are sampled at random, so the lifetime and share of a mode that is scattered mostly that way can be far off.", "It would be 15% higher without four-phonon scattering, the same with one isotope of each element, and the same by relaxation times, which treat every collision as resisting the flow. Tunnelling between modes gives 41% of it, or 0.70 W/(m K), which is left out of the shares of the heat above. Our own correction for the longest sound waves, which phono3py's mesh samples poorly, gives 9% of the conductivity. In grains of 100 nm, whose walls scatter every phonon, it is 1.58 W/(m K), or 92% as much. That includes 0.70 W/(m K) of tunnelling, which was calculated again with the walls' scattering added to the modes' widths. Of the heat in those grains, tunnelling aside, half is carried below 62 cm⁻¹ and nine tenths below 216, and the lowest three branches carry 66%. With tunnelling, the conductivity within such a grain is 1.51 W/(m K) along a, 1.75 along b and 1.50 along c. Tunnelling isn't calculated again for the mean values without four-phonon scattering and with one isotope of each element, but is held at 0.70 W/(m K).", "By the fitted force constants, the lowest optical mode at Γ is 93 cm⁻¹, with 49% of its kinetic energy on Zn and 42% on Na (36% on Na2); and the lowest mode of the waves that double the cell, at q = (1/2, 0, 0), is 51 cm⁻¹, moving the atoms mostly along c, with 61% of its kinetic energy on Zn, 24% on Na (23% on Na2) and 15% on O (13% on O2). A mode can be low because its atoms are heavy, so these shares needn't show which atom is held most loosely.", "At 600 K its phonons are strongly damped. Heat then also shifts their frequencies, which is left out, and can change the value by a third or more.", "A separate calculation of its harmonic spectrum, by frozen waves, found no imaginary mode at its own wavevectors.", "The remaining notes are on the crystal's structure and ground state.", "Learned potentials relaxed some other structures of this formula and put them higher, and DFT didn't calculate them, so one may still be lower."]}, "run_times": {"this_property": ["Drawing of randomly displaced supercells: 2 s on 4 vCPUs (Intel Xeon).", "r²SCAN single point, 68 runs: from 7 s (80 atoms, 4 k-points) to 41 s (100 atoms, 2×2×2 k-mesh) on 16 vCPUs, summing to 15 min.", "r²SCAN single point, 6 runs: from 21 s (60 atoms, 4 k-points) to 29 s (80 atoms, 3 k-points) on 4 vCPUs (Intel Xeon), summing to 2.6 min.", "r²SCAN DFPT permittivity and Born charges with their ground state (20 atoms, 60 k-points, further k-points of its own for the field's response): 31 s on 16 vCPUs (AMD EPYC).", "phono3py and FourPhonon, phonon Boltzmann transport with three-phonon scattering and randomly sampled four-phonon processes, after a fit of force constants to given forces (20 atoms, 315 three-phonon q-points): 4.6 min on 16 vCPUs (AMD EPYC).", "Together these used 5.7 vCPU-hours."]}}